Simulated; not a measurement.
{"material": "perovskite SrZrO₃ with 1 La for Sr and 1 N for O in 8 formula units, in the lowest arrangement found, stress-free", "wanted": "its permittivity, soft modes and gap, as a capacitor's dielectric", "series": ["perovskite SrMO₃ with 1 La for Sr and 1 N for O in 8 formula units, in the lowest arrangement found, stress-free: M changes", "perovskite AZrO₃ with 1 La for A and 1 N for O in 8 formula units, in the lowest arrangement found, stress-free: A changes", "perovskite SrZrO₃ with 1 La for Sr in 8 formula units, made neutral, in the lowest arrangement found, stress-free: what makes it neutral changes"], "method": "Plane-wave PAW DFT in VASP 6.6.1 (a patched build, r10), at 0 K and without spin, in a neutral periodic cell, Sr₇LaZr₈O₂₃N. It has a cutoff of 600 eV, mostly the GW potentials, a correction for Pulay stress, and 8 k-points, moved a quarter of a step off Γ. The learned potential PET-MAD relaxed all 2 distinct arrangements of the added and missing atoms. It then searched for distortions from 35 shaken starts, and PBEsol relaxed its lowest 3 minima and went on from the lowest. Each functional relaxed the atoms and the lattice itself, and went on downhill wherever a vibration at Γ was unstable, alone or with a strain, whose stiffness was taken from the learned potential. So only distortions with this cell's period were tried. Force constants are by central differences: along all 117 directions in PBEsol, and along the soft and polar ones (21 in r²SCAN+rVV10 and 19 in the LDA) in the others, with PBEsol's between the rest. Optical permittivities and Born charges are by perturbation theory, which VASP doesn't have for meta-GGAs. So each permittivity that is labelled r²SCAN+rVV10 has that functional's structure and forces, but PBEsol's optical part and Born charges on that structure. For fields of 1 MV/cm, the atoms are relaxed at fixed strain under the field's forces on their zero-field Born charges, with the symmetry that the field leaves. Gaps are on a finer mesh through Γ. A hybrid's is for the r²SCAN+rVV10 structure, as PBEsol's gap there plus the hybrid's change from it on a coarse mesh. The dielectric-dependent hybrid is PBE0 with its share of exact exchange set to 1 over PBEsol's mean optical permittivity there.", "definitions": "Permittivities are relative and at fixed strain, for one domain with classical ions at 0 K, and have no part from moving walls, hopping defects or carriers. a, b and c are the conventional axes of the ideal perovskite structure, as this cell deforms them. Where it shears them, values along a, b and c are along the three perpendicular directions that lie nearest to them. A mean is a third of the trace. A numerical range is for every force constant being 0.1 eV/Å² stiffer or softer, and a permittivity is given as over a value where a direction that carries a dipole is too flat to resolve. The permittivity between two fields is the change in electric displacement over the change in field, each applied to the relaxed cell. An axis's soft mode is the lowest transverse vibration that gives at least a tenth of the ions' permittivity along it, or else the one that gives most. Where several give about a tenth, a slight change in the forces can change which that is. A negative frequency is an imaginary one. A polar distortion is one that allows a polarisation which the ions on their ideal sites wouldn't, and may be only a dopant's off-centring. Shifts are from the nearest ideal sites, less the anions' mean shift. Their polarisation has no part from the electrons, and includes that of the atoms that move around a dopant or vacancy, which isn't ferroelectricity. Space groups hold within 0.012 Å, and coordinations are Hoppe's effective ones. A cell's framework is the bonds of the cations on Zr's sites, up to 1.3 times each one's mean length. The cell counts as its phase while it keeps most of the ideal framework's bonds, gains few others, and keeps roughly its shape, so it may be tilted, distorted, or rebuilt around a dopant.", "known_errors": ["Against measurements, where the first method is judged by marks that were set beforehand. In these checks alone, a cell with any polar distortion counts as having a 1/ε of 0, since none of the measured crystals is ferroelectric.", "1/ε of zirconates, hafnates, scandates and like perovskites at room temperature, in r²SCAN+rVV10, PBEsol and the LDA: 22 values are off by a mean 10%, 13% and 11%, or with signs −2.5%, −8% and −2.3% (mark 20%). That passes.", "1/ε between undoped oxides or their axes, in r²SCAN+rVV10, PBEsol and the LDA: 20 changes are off by 23%, 24% and 26% of their mean size (mark 50%); the sign is right in 20, 20 and 20 of 20 (mark 80%). That passes. Scored again afterwards, with each polar cell's own permittivity: 20 changes are off by 24%, 26% and 26% of their mean size; the sign is right in 20, 19 and 20 of 20.", "1/ε with doping or alloying, in rutile, perovskites and MgO, where Al in rutile has only a sign, in r²SCAN+rVV10, PBEsol and the LDA: 7 changes are off by 132%, 122% and 136% of their mean size (mark 50%); the sign is right in 8, 5 and 7 of 10 (mark 80%). That misses. Scored again afterwards, with each polar cell's own permittivity: 7 changes are off by 62%, 72% and 63% of their mean size; the sign is right in 8, 6 and 7 of 10.", "The permittivity in a field has no check against measurements for such oxides.", "Undoped oxides' soft modes at room temperature, in r²SCAN+rVV10, PBEsol and the LDA: 11 values are off by a mean 17%, 27% and 15%, or with signs −14%, −27% and −9% (mark 15%). That misses.", "Undoped oxides' lattice constants at room temperature, in r²SCAN+rVV10, PBEsol and the LDA: 12 values are off by a mean 0.2%, 0.3% and 1.2%, or with signs −0.2%, −0.3% and −1.2% (mark 0.5%). That passes.", "Undoped oxides' optical permittivity, which for the first method is PBEsol's on its structure, in r²SCAN+rVV10, PBEsol and the LDA: 7 values are off by a mean 15%, 16% and 15%, or with signs 15%, 16% and 15% (mark 10%). That misses.", "Undoped oxides' gaps, mostly optical ones, in HSE06, the dielectric-dependent hybrid, r²SCAN+rVV10, PBEsol and the LDA: 18 values are off by a mean 8%, 6%, 29%, 42% and 40%, or with signs −2.6%, 3.0%, −29%, −42% and −40% (mark 10%); 11 changes are off by 38%, 20%, 38%, 48% and 43% of their mean size (mark 50%); the sign is right in 10, 11, 10, 9 and 10 of 11 (mark 80%). That passes.", "A ferroelectric cell's permittivity is that of one frozen domain. So a dopant or strain that makes it more polar can lower it here, and yet raise it at room temperature, by bringing the Curie point nearer. No such permittivity has a check against measurements.", "A finer k-mesh moved a soft mode's force constant by up to 0.1 eV/Å² in rutile, anatase and SrTiO₃, which is about 3% of a permittivity of 100, and 30% of one of 1,000. Equivalent axes can differ by as much. Four cases were repeated whole on finer meshes, which moved their gaps by under 1%.", "In the first 63 repeats in Quantum ESPRESSO, with other potentials, PBEsol's 1/ε differed by a median 3%. Soft crystals differed more: KTaO₃'s permittivity was about 330 here and 2,500 there, and BaO's 109 and 75.", "A doped cell is one arrangement, and not an average over them. So the arrangement, and the cell's shape, can decide the sign of a change, and of a trend with the share.", "The learned potential slightly favours polar forms. Of the first 135 cells that were searched again from another seed, two ended lower, by 1 and 4 meV per formula unit. "], "doubts": ["Some of these results are doubtful; see the notes after them."], "static_permittivity_along_a_b_c": {"r²SCAN+rVV10": [38.5, 34.7, 35.5], "PBEsol": [42.3, 37.8, 38.5], "LDA": [37.8, 33.6, 34.3]}, "mean_static_permittivity": {"r²SCAN+rVV10": 36.2, "PBEsol": 39.5, "LDA": 35.2}, "principal_static_permittivities": {"r²SCAN+rVV10": [33.7, 36.6, 38.5], "PBEsol": [36.8, 39.6, 42.3], "LDA": [32.9, 34.9, 37.8]}, "optical_permittivity_along_a_b_c": {"PBEsol on the r²SCAN+rVV10 structure": [4.98, 4.85, 4.87], "PBEsol": [4.97, 4.85, 4.87], "LDA": [4.97, 4.85, 4.86]}, "along a (the most polarisable axis in PBEsol)": {"static_permittivity's_numerical_range": {"r²SCAN+rVV10": [37.3, 39.7], "PBEsol": [40.8, 44.0], "LDA": [36.6, 39.2]}, "permittivity_between_fields_of_±1_MV_per_cm": {"r²SCAN+rVV10": 38.4, "PBEsol": 42.1, "LDA": 38.4}, "polarisation_gained_in_each_field_uC_per_cm2": {"r²SCAN+rVV10": [3.31, 3.31], "PBEsol": [3.64, 3.64], "LDA": [3.31, 3.31]}, "energy_stored_in_each_field_J_per_cm3": {"r²SCAN+rVV10": [1.65, 1.65], "PBEsol": [1.81, 1.81], "LDA": [1.65, 1.65]}}, "soft_mode_along_a_b_c_per_cm": {"r²SCAN+rVV10": [117, 154, 150], "PBEsol": [106, 149, 145], "LDA": [110, 157, 151]}, "its_share_of_the_ions'_permittivity": {"r²SCAN+rVV10": [0.23, 0.13, 0.14], "PBEsol": [0.13, 0.12, 0.14], "LDA": [0.21, 0.15, 0.13]}, "the_cell's_lowest_and_highest_optical_vibration_per_cm": {"PBEsol": [62, 794]}, "gap_eV": {"r²SCAN+rVV10": 3.16, "PBEsol": 2.68, "LDA": 2.62, "HSE06": 4.17, "dielectric-dependent hybrid": 4.51}, "dielectric-dependent_hybrid's_share_of_exact_exchange": 0.204, "space_group": {"r²SCAN+rVV10": "Pm, with a polar distortion", "PBEsol": "Pm, with a polar distortion", "LDA": "Pm, with a polar distortion"}, "a_b_c_A": {"r²SCAN+rVV10": [4.111, 4.101, 4.098], "PBEsol": [4.098, 4.091, 4.087], "LDA": [4.063, 4.059, 4.054]}, "angles_deg": {"r²SCAN+rVV10": [89.5, 90.0, 90.0], "PBEsol": [89.3, 90.0, 90.0], "LDA": [89.3, 90.0, 90.0]}, "volume_per_formula_unit_A3": {"r²SCAN+rVV10": 69.09, "PBEsol": 68.5, "LDA": 66.85}, "mean_polar_shift_of_Zr_along_a_b_c_A": {"r²SCAN+rVV10": [0.0, 0.004, 0.0], "PBEsol": [0.0, 0.006, 0.0], "LDA": [0.0, 0.005, 0.0]}, "polarisation_of_the_ions'_shifts_by_formal_charges_uC_per_cm2": {"r²SCAN+rVV10": 1.5, "PBEsol": 1.6, "LDA": 1.6}, "mean_angle_at_the_anions_that_join_octahedra_deg": {"r²SCAN+rVV10": 154.7, "PBEsol": 154.1, "LDA": 153.3}, "what_explains_them_in_r²SCAN+rVV10": {"by_element": {"Sr": {"mean_bond_A": 2.669, "shortest_bond_A": 2.479, "coordination": 7.7, "largest_shift_A": 0.24, "mean_PBEsol_born_charge_along_a_b_c_e": [2.47, 2.57, 2.51]}, "La": {"mean_bond_A": 2.577, "shortest_bond_A": 2.361, "coordination": 7.1, "largest_shift_A": 0.22, "mean_PBEsol_born_charge_along_a_b_c_e": [3.52, 3.88, 4.3]}, "Zr": {"mean_bond_A": 2.103, "shortest_bond_A": 2.079, "coordination": 6.0, "largest_shift_A": 0.05, "mean_PBEsol_born_charge_along_a_b_c_e": [6.07, 5.79, 5.9]}, "O": {"largest_shift_A": 0.52, "mean_PBEsol_born_charge_along_a_b_c_e": [-2.78, -2.84, -2.89]}, "N": {"largest_shift_A": 0.55, "mean_PBEsol_born_charge_along_a_b_c_e": [-5.32, -2.88, -2.47]}}, "framework's_bonds": {"ideal": 48, "lost": 0, "new": 0}, "valence_edge": {"over_the_mean_potential_at_the_oxygen_cores_eV": 122.59, "elements'_shares": {"N": 0.47, "O": 0.38, "Zr": 0.13}}, "conduction_edge": {"over_the_mean_potential_at_the_oxygen_cores_eV": 125.75, "elements'_shares": {"Zr": 0.81, "O": 0.07, "Sr": 0.07}}}, "changes": {"from": "perovskite SrZrO₃, stress-free", "1000 over the mean static permittivity": {"r²SCAN+rVV10": -1.5, "PBEsol": -1.5, "LDA": -2.1, "methods_agree_on_the_sign": "yes"}, "the permittivity between fields of ±1 MV/cm along the most polarisable axis": {"r²SCAN+rVV10": 2.5, "PBEsol": 2.7, "LDA": 3.3, "methods_agree_on_the_sign": "yes"}, "the gap, in eV": {"r²SCAN+rVV10": -1.14, "PBEsol": -1.08, "LDA": -1.18, "HSE06": -1.18, "dielectric-dependent hybrid": -1.26, "methods_agree_on_the_sign": "yes"}}, "r²SCAN+rVV10_structure": {"cell_A": [[8.222, 0.0, 0.0], [0.0, 8.203, 0.038], [0.0, 0.038, 8.196]], "fractional_positions": {"Sr": "0.0000 0.0211 0.0128; 0.0000 0.0136 0.5187; 0.0000 0.5081 0.0135; 0.5000 0.9907 0.9848; 0.5000 0.9887 0.4825; 0.5000 0.4821 0.9764; 0.5000 0.4768 0.4893", "La": "0.0000 0.5185 0.5188", "Zr": "0.2510 0.2492 0.2509; 0.2446 0.2511 0.7486; 0.2506 0.7497 0.2489; 0.2520 0.7516 0.7518; 0.7490 0.2492 0.2509; 0.7554 0.2511 0.7486; 0.7494 0.7497 0.2489; 0.7480 0.7516 0.7518", "O": "0.2161 0.2890 0.0022; 0.0000 0.2052 0.2775; 0.2885 0.9989 0.2123; 0.2929 0.2096 0.4983; 0.2120 0.9985 0.7903; 0.2867 0.7066 0.0008; 0.0000 0.7766 0.2033; 0.2061 0.4992 0.2962; 0.2071 0.7841 0.5002; 0.0000 0.7008 0.7725; 0.2878 0.5033 0.7066; 0.7839 0.2890 0.0022; 0.5000 0.2984 0.2222; 0.7115 0.9989 0.2123; 0.7071 0.2096 0.4983; 0.5000 0.2271 0.7942; 0.7880 0.9985 0.7903; 0.7133 0.7066 0.0008; 0.5000 0.7207 0.2975; 0.7939 0.4992 0.2962; 0.7929 0.7841 0.5002; 0.5000 0.7986 0.7241; 0.7122 0.5033 0.7066", "N": "0.0000 0.2912 0.6975"}}, "notes_on_the_results": {"doubts": ["In r²SCAN+rVV10, PBEsol and the LDA the cell is polar, so its permittivity may be a frozen ferroelectric's, and far from that at room temperature."]}, "run_times": ["a search with the learned potential PET-MAD (40 atoms): 122 s on 16 vCPUs (Intel Xeon).", "PBEsol relaxation in VASP, 4 runs (40 atoms): 332 to 490 s each on 32 vCPUs (AMD EPYC).", "PBEsol forces on displaced atoms in VASP, 8 runs (40 atoms): 1,288 to 2,775 s each on 32 vCPUs (AMD EPYC, Intel Xeon).", "r²SCAN+rVV10 relaxation in VASP (40 atoms): 680 s on 32 vCPUs (AMD EPYC).", "PBEsol permittivity and Born charges by perturbation theory in VASP, 2 runs (40 atoms): 1,725 to 2,059 s each on 32 vCPUs (AMD EPYC).", "r²SCAN+rVV10 forces on displaced atoms in VASP, 6 runs (40 atoms): 873 to 1,460 s each on 32 vCPUs (AMD EPYC, Intel Xeon).", "r²SCAN+rVV10 relaxation under constant forces in VASP (40 atoms): 1,024 s on 32 vCPUs (Intel Xeon).", "r²SCAN+rVV10 levels on a fine mesh in VASP (40 atoms): 855 s on 32 vCPUs (AMD EPYC).", "PBEsol relaxation under constant forces in VASP (40 atoms): 314 s on 32 vCPUs (AMD EPYC).", "PBEsol levels on a fine mesh in VASP, 2 runs (40 atoms): 611 to 716 s each on 32 vCPUs (AMD EPYC, Intel Xeon).", "LDA relaxation in VASP (40 atoms): 410 s on 32 vCPUs (Intel Xeon).", "LDA forces on displaced atoms in VASP, 2 runs (40 atoms): 830 to 1,562 s each on 32 vCPUs (AMD EPYC, Intel Xeon).", "LDA permittivity and Born charges by perturbation theory in VASP (40 atoms): 1,722 s on 32 vCPUs (AMD EPYC).", "LDA relaxation under constant forces in VASP (40 atoms): 323 s on 32 vCPUs (AMD EPYC).", "LDA levels on a fine mesh in VASP (40 atoms): 571 s on 32 vCPUs (AMD EPYC).", "HSE06 single point in VASP (40 atoms): 896 s on 32 vCPUs (AMD EPYC).", "dielectric-dependent hybrid single point in VASP (40 atoms): 1,285 s on 32 vCPUs (AMD EPYC)."]}